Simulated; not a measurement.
{"formula": "Ta3PtN", "space_group": "Cmcm", "property": "Bader charges", "method": {"name": "r²SCAN, with Bader's analysis of the density", "program": "our DFT code", "known_error": "In our tests on over 100 crystals, our DFT code's and VASP's mean charges of an element differed by 0.01 e in the median, and by about 0.3 e at most, in perchlorates, where our DFT code's match a calculation with all the electrons."}, "notes": ["Sites are numbered by element in the order of the structure's list, and are given only where an element's atoms differ by 0.05 e or more.", "A Bader charge is not an oxidation state: in a salt it's usually smaller, and in an alloy it also counts how the atoms share the space.", "Our own script averages the atoms' charges, and gives any maximum of the density on a bond between two like atoms of a non-metal or metalloid to those atoms.", "Electrons between the atoms, as in an electride, count as an atom's unless the density has a maximum there.", "The values leave out spin–orbit coupling."], "values": {"mean_charges_e": {"Ta": 1.29, "Pt": -1.96, "N": -1.91}, "charges_of_unlike_sites_e": {"Ta1": 1.12, "Ta2": 1.37}, "mean_basin_volumes_Å3": {"Ta": 13.9, "Pt": 21.9, "N": 9.9}}, "structure": {"cell": {"a": 3.148, "b": 10.832, "c": 8.624}, "sites": [["Ta", "4c", 0, 0.0349, 0.25], ["Ta", "8f", 0, 0.3693, 0.0407], ["Pt", "4c", 0, 0.7492, 0.25], ["N", "4a", 0, 0, 0]], "relaxed_in": "r²SCAN", "starting_structure": "a calculated one from the Alexandria database"}, "ground_state": {"method": "r²SCAN", "program": "our DFT code", "energy_above_hull_meV_per_atom": 57, "magnetic_order": "none"}, "run_times": {"this_property": ["Our DFT code, r²SCAN single point with Bader charges (10 atoms, 648 k-points): 51 s on 4 vCPUs (AMD EPYC)."]}}